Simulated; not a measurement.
{"material": "amorphous Ti₀.₇Ca₀.₃O₁.₇ on Si₃Ge", "family": "amorphous insulators on silicon, germanium and other cubic channels", "design": {"channel": "Si3Ge", "host": "Ti", "guest": "Ca", "share": 0.3, "nitrogen": 0}, "what": "one cell of amorphous Ti₀.₇Ca₀.₃O₁.₇", "formula": "Ca12Ti28O68", "method": "Quenched from the melt with the learned potential PET-MAD, which also gave the vibrations, and relaxed with its cell in r²SCAN (our DFT code). The gap with vibrations is from one snapshot, so its difference from the gap at rest is noisy. A gap is at Γ. It passes over one filled level for every 20 anions, and up to as many empty ones that are spread over fewer than ten atoms. The number of empty levels that are passed over is 1 in r²SCAN, 1 in HSE06, and in dielectric-dependent PBE0 1 at rest and 0 in the snapshot. So those four gaps may not all end on the same level. With no empty level passed over in each, and the same filled ones, the gaps would be 3.33, 4.54, 5.26 and 4.95 eV. Our DFT code is version 0.2.0, and VASP is version 6.6.1, in our patched build r10. PET-MAD gives forces in two ways, as the gradient of its energy and by a quicker direct prediction, which needn't agree with it. This cell was quenched with the gradient, and the glasses in the method's own check against measurements with the direct forces. The optical permittivity is from r²SCAN in VASP.", "check_against_measurements": {"summary": "This method failed its check, against internal photoemission from one group on 12 channels and photoemission from seven groups on silicon. Between channels, a change in the insulator's conduction edge over the channel's valence edge was 0.68 eV off (root mean square), where 0.5 was allowed and predicting no change gives 0.70. A change of insulator was 0.69 eV off for electrons, against 0.64, and 0.87 for holes, against 0.92. Without silica, both were about twice as far off as predicting no change. Against internal photoemission, the conduction edges of insulators other than silica lay 0.5 eV too low on silicon, on average, and 0.5 eV too high on germanium. Barriers for holes were 0.7 eV too high on average, and Al₂O₃'s and HfO₂'s on silicon 0.9 to 2.3 eV too high. Nine of the alloy channels weren't compared, SiGe among them. The channel's gap, which the barrier for electrons subtracts, is unchecked, as are the density, the permittivity and the bonds.", "properties": {}}, "caveats": ["By our own rule, a cell is partly crystallised if its cations' strongest Bragg peak is over half a perfect crystal's. Glassy ones have 0.15 to 0.4 of it, and some lie between.", "The hybrid's gaps of these glasses can miss those of real films by about 2 eV either way. Silica's is 9.9 eV against a measured 8.9 (Afanas'ev and Stesmans, 2000)."], "quench_ps": 14.1, "partly_crystallised": false, "density_g_cm3": 3.324, "optical_permittivity_zz": 4.071, "gap_ev": {"r2scan": 3.363, "hse06": 4.554, "dielectric_dependent_pbe0": 5.278, "dielectric_dependent_pbe0_with_vibrations": 4.946}, "cations": {"Ca": {"anions_around": 6.083, "median_bond_angstrom": 2.364}, "Ti": {"anions_around": 5.464, "median_bond_angstrom": 1.931}}, "largest_force_left_ev_angstrom": 0.054, "structure_from_learned_potential": {"lattice_angstrom": [[11.375, 0.0, 0.0], [0.0, 11.375, 0.0], [0.0, 0.0, 11.375]], "sites_fractional": [["O", 0.7338, 0.5388, 0.7504], ["Ca", 0.286, 0.1339, 0.4416], ["O", 0.1921, 0.4374, 0.7883], ["O", 0.0401, 0.9793, 0.6765], ["Ti", 0.872, 0.236, 0.2253], ["Ca", 0.5384, 0.1884, 0.9099], ["O", 0.1982, 0.7033, 0.2791], ["O", 0.5813, 0.9728, 0.3101], ["Ca", 0.5357, 0.6532, 0.5871], ["O", 0.7086, 0.1223, 0.9997], ["O", 0.1613, 0.7317, 0.4897], ["Ti", 0.5356, 0.6352, 0.2992], ["Ti", 0.0253, 0.4218, 0.7808], ["O", 0.9821, 0.3016, 0.3185], ["O", 0.0321, 0.9071, 0.2304], ["O", 0.7827, 0.8428, 0.2246], ["Ti", 0.2308, 0.7264, 0.6446], ["Ti", 0.1414, 0.3588, 0.316], ["O", 0.7902, 0.9142, 0.4597], ["O", 0.8187, 0.2006, 0.8125], ["O", 0.4979, 0.4785, 0.2551], ["O", 0.9123, 0.0151, 0.8858], ["O", 0.6064, 0.1746, 0.554], ["O", 0.9459, 0.4733, 0.6546], ["O", 0.1279, 0.7036, 0.7568], ["Ti", 0.3474, 0.1697, 0.1], ["Ti", 0.0637, 0.6088, 0.2211], ["O", 0.7294, 0.284, 0.2634], ["O", 0.0045, 0.9173, 0.4495], ["O", 0.6202, 0.7231, 0.4137], ["O", 0.4836, 0.2476, 0.1861], ["O", 0.6103, 0.3064, 0.7327], ["O", 0.5939, 0.4557, 0.5522], ["Ti", 0.5221, 0.321, 0.5889], ["Ti", 0.7513, 0.0134, 0.8879], ["Ti", 0.8202, 0.6861, 0.2304], ["O", 0.8602, 0.0874, 0.3028], ["O", 0.1251, 0.652, 0.0755], ["O", 0.9516, 0.6946, 0.3237], ["O", 0.4877, 0.7352, 0.1961], ["Ti", 0.6244, 0.4664, 0.8442], ["O", 0.375, 0.3472, 0.659], ["Ti", 0.3375, 0.9511, 0.9649], ["Ti", 0.407, 0.3483, 0.289], ["O", 0.9157, 0.172, 0.0792], ["O", 0.8647, 0.0966, 0.6226], ["O", 0.0782, 0.4466, 0.1527], ["O", 0.3432, 0.0216, 0.8261], ["Ti", 0.9698, 0.4667, 0.0371], ["Ca", 0.3114, 0.7118, 0.1015], ["O", 0.2644, 0.2549, 0.2369], ["Ti", 0.2078, 0.0003, 0.7181], ["Ti", 0.8962, 0.9362, 0.3169], ["Ca", 0.8061, 0.7317, 0.8228], ["O", 0.2046, 0.8444, 0.9617], ["O", 0.4569, 0.0463, 0.0475], ["Ti", 0.8198, 0.2535, 0.9728], ["Ti", 0.2533, 0.5971, 0.4113], ["O", 0.0379, 0.2623, 0.718], ["Ti", 0.6365, 0.8812, 0.4226], ["O", 0.0901, 0.5192, 0.3676], ["O", 0.4411, 0.8178, 0.966], ["Ti", 0.608, 0.9062, 0.7111], ["Ti", 0.3218, 0.4935, 0.7125], ["O", 0.7074, 0.8787, 0.9471], ["O", 0.6216, 0.0591, 0.7796], ["O", 0.1215, 0.0885, 0.8459], ["Ti", 0.9061, 0.9109, 0.5942], ["Ca", 0.65, 0.4209, 0.142], ["O", 0.7662, 0.904, 0.7129], ["O", 0.1612, 0.2868, 0.45], ["Ca", 0.9852, 0.6215, 0.517], ["O", 0.7984, 0.5643, 0.4931], ["O", 0.2849, 0.4611, 0.32], ["O", 0.0023, 0.554, 0.8951], ["Ti", 0.7701, 0.4679, 0.6013], ["Ca", 0.5884, 0.8982, 0.1116], ["Ti", 0.0936, 0.7141, 0.9231], ["Ca", 0.9775, 0.2477, 0.5207], ["Ca", 0.6095, 0.1636, 0.3476], ["Ti", 0.9782, 0.1105, 0.7691], ["O", 0.9175, 0.7659, 0.6351], ["O", 0.9109, 0.6068, 0.1224], ["O", 0.3424, 0.6059, 0.9398], ["O", 0.5975, 0.5876, 0.9483], ["Ca", 0.0527, 0.9819, 0.0273], ["O", 0.6924, 0.5955, 0.2357], ["O", 0.9621, 0.3444, 0.9171], ["Ti", 0.7295, 0.1891, 0.6614], ["O", 0.2468, 0.5484, 0.5755], ["O", 0.9673, 0.7922, 0.9369], ["O", 0.5798, 0.7577, 0.7587], ["O", 0.2416, 0.955, 0.3654], ["Ca", 0.2436, 0.2407, 0.7979], ["O", 0.8438, 0.3805, 0.0949], ["O", 0.3692, 0.6649, 0.7124], ["O", 0.5556, 0.9028, 0.5614], ["O", 0.2446, 0.1193, 0.6318], ["Ti", 0.4638, 0.6695, 0.8767], ["O", 0.669, 0.3488, 0.9525], ["O", 0.4071, 0.6376, 0.4183], ["Ti", 0.1343, 0.8533, 0.3595], ["O", 0.4467, 0.2766, 0.4273], ["O", 0.7958, 0.3084, 0.5719], ["O", 0.353, 0.2522, 0.9703], ["O", 0.2404, 0.0504, 0.0701], ["O", 0.4819, 0.5037, 0.7791], ["O", 0.276, 0.8764, 0.6427]]}, "structure_after_r2scan": {"lattice_angstrom": [[11.531, -0.024, 0.039], [-0.024, 11.296, -0.03], [0.039, -0.03, 11.159]], "sites_fractional": [["O", 0.7406, 0.5469, 0.7261], ["Ca", 0.2775, 0.1312, 0.4469], ["O", 0.1793, 0.4528, 0.7914], ["O", 0.0393, 0.9941, 0.6735], ["Ti", 0.8743, 0.2178, 0.2282], ["Ca", 0.5434, 0.2017, 0.9111], ["O", 0.2015, 0.6953, 0.2717], ["O", 0.5906, 0.9618, 0.3008], ["Ca", 0.5319, 0.6618, 0.5825], ["O", 0.7109, 0.1372, 0.9985], ["O", 0.1695, 0.7305, 0.4857], ["Ti", 0.531, 0.6226, 0.2914], ["Ti", 0.0205, 0.4353, 0.781], ["O", 0.9822, 0.2886, 0.3203], ["O", 0.0429, 0.8977, 0.223], ["O", 0.7784, 0.8126, 0.264], ["Ti", 0.2322, 0.7362, 0.6446], ["Ti", 0.139, 0.3543, 0.3115], ["O", 0.7986, 0.9206, 0.4646], ["O", 0.82, 0.223, 0.806], ["O", 0.4919, 0.4668, 0.2467], ["O", 0.9056, 0.0299, 0.8864], ["O", 0.6002, 0.1859, 0.5598], ["O", 0.9465, 0.472, 0.6402], ["O", 0.1256, 0.7091, 0.7559], ["Ti", 0.3478, 0.1598, 0.1008], ["Ti", 0.0576, 0.6085, 0.2384], ["O", 0.7316, 0.2616, 0.2707], ["O", 0.0144, 0.9164, 0.4496], ["O", 0.631, 0.7051, 0.4056], ["O", 0.4811, 0.2335, 0.1926], ["O", 0.6092, 0.3196, 0.7351], ["O", 0.6028, 0.4586, 0.5369], ["Ti", 0.5174, 0.3314, 0.5941], ["Ti", 0.748, 0.0176, 0.8914], ["Ti", 0.8048, 0.6497, 0.2949], ["O", 0.8701, 0.0604, 0.281], ["O", 0.1005, 0.6291, 0.0683], ["O", 0.9679, 0.7093, 0.3386], ["O", 0.4733, 0.7191, 0.1899], ["Ti", 0.6351, 0.4762, 0.8304], ["O", 0.3786, 0.3622, 0.6826], ["Ti", 0.3264, 0.9384, 0.9742], ["Ti", 0.3998, 0.3406, 0.2908], ["O", 0.9246, 0.1716, 0.0743], ["O", 0.8609, 0.106, 0.6214], ["O", 0.0778, 0.4349, 0.1577], ["O", 0.3328, 0.9992, 0.8305], ["Ti", 0.9703, 0.4775, 0.0479], ["Ca", 0.3006, 0.6718, 0.0865], ["O", 0.2629, 0.2478, 0.2371], ["Ti", 0.2049, 0.0103, 0.7211], ["Ti", 0.9092, 0.9126, 0.3162], ["Ca", 0.8036, 0.735, 0.8283], ["O", 0.199, 0.8261, 0.9752], ["O", 0.4504, 0.0335, 0.0492], ["Ti", 0.8307, 0.2614, 0.9752], ["Ti", 0.2574, 0.5923, 0.4174], ["O", 0.038, 0.2717, 0.7226], ["Ti", 0.6601, 0.8671, 0.4015], ["O", 0.0882, 0.5146, 0.3764], ["O", 0.4321, 0.8004, 0.9696], ["Ti", 0.6147, 0.9162, 0.7002], ["Ti", 0.3276, 0.5142, 0.7395], ["O", 0.7059, 0.8845, 0.9567], ["O", 0.6234, 0.0683, 0.7777], ["O", 0.118, 0.0952, 0.8504], ["Ti", 0.91, 0.9188, 0.593], ["Ca", 0.652, 0.3993, 0.1501], ["O", 0.7683, 0.9113, 0.7194], ["O", 0.1597, 0.2863, 0.4512], ["Ca", 0.9966, 0.6312, 0.5274], ["O", 0.816, 0.5622, 0.4478], ["O", 0.2809, 0.4576, 0.3163], ["O", 0.9734, 0.5665, 0.8908], ["Ti", 0.7684, 0.4749, 0.5748], ["Ca", 0.5747, 0.8806, 0.1096], ["Ti", 0.0779, 0.716, 0.9234], ["Ca", 0.9799, 0.2778, 0.528], ["Ca", 0.5968, 0.1544, 0.3522], ["Ti", 0.9771, 0.1217, 0.7693], ["O", 0.915, 0.7726, 0.6385], ["O", 0.9022, 0.587, 0.1693], ["O", 0.3501, 0.5769, 0.905], ["O", 0.6076, 0.6059, 0.9325], ["Ca", 0.0451, 0.9887, 0.03], ["O", 0.6822, 0.5837, 0.2199], ["O", 0.9712, 0.3535, 0.9249], ["Ti", 0.7307, 0.1974, 0.6627], ["O", 0.2547, 0.5571, 0.5848], ["O", 0.9611, 0.8064, 0.9388], ["O", 0.5786, 0.7719, 0.7583], ["O", 0.2495, 0.9534, 0.357], ["Ca", 0.2343, 0.2581, 0.8062], ["O", 0.8445, 0.3767, 0.1007], ["O", 0.3717, 0.6881, 0.7131], ["O", 0.5756, 0.8934, 0.5469], ["O", 0.2523, 0.1333, 0.6436], ["Ti", 0.4766, 0.6781, 0.8664], ["O", 0.6724, 0.3672, 0.9488], ["O", 0.4098, 0.6322, 0.4171], ["Ti", 0.1434, 0.8496, 0.3523], ["O", 0.4368, 0.2788, 0.4358], ["O", 0.7902, 0.3174, 0.5621], ["O", 0.3558, 0.247, 0.9714], ["O", 0.2353, 0.0456, 0.0695], ["O", 0.503, 0.5296, 0.7509], ["O", 0.2617, 0.8901, 0.6273]]}, "run_times": ["r²SCAN and HSE06 on the channel's crystal in our DFT code (8 atoms): 120 s on 16 vCPUs (Intel Xeon).", "melt and quench of the insulator on the channel with PET-MAD, 10 runs (223 atoms): 451 to 1,627 s each on 16 vCPUs (AMD EPYC, Intel Xeon).", "r²SCAN relaxation of the stack in our DFT code, 10 runs (223 atoms): 188 to 380 s each on 16 vCPUs (AMD EPYC, Intel Xeon).", "melt, quench and vibrations of the glass with PET-MAD, on its energy's gradient, 6 runs (108 atoms): 2,943 to 4,393 s each on 4 vCPUs (AMD EPYC).", "r²SCAN relaxation of the glass in our DFT code, 6 runs (108 atoms): 282 to 635 s each on 16 vCPUs (AMD EPYC, Intel Xeon).", "levels of the glass in our DFT code, once with HSE06 and twice with dielectric-dependent PBE0, 6 runs (108 atoms): 294 to 841 s each on 16 vCPUs (AMD EPYC, Intel Xeon)."]}